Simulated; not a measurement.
{"formula": "Rb3PaO4", "space_group": "P2/c", "property": "spin–orbit splittings at the band edges", "method": {"name": "r²SCAN with spin–orbit coupling", "program": "dft", "known_error": "In our tests on 11 semiconductors with no atom heavier than tellurium, r²SCAN's split-off energies were typically 5% under the measured ones (in Carrier and Wei, arXiv:cond-mat/0403409), while its gaps are usually too narrow, and its spin splittings have had only one test against measurement (Sakano et al., arXiv:1205.3005)."}, "notes": ["The bands, and so the gap, were made self-consistent with spin–orbit coupling, with no atom moved.", "The crystal has an inversion, which with time reversal keeps every level twofold, so no band's spins are split.", "Coordinates of k are in the reciprocal axes of the conventional cell.", "The remaining notes are on the crystal's structure and ground state.", "Few compounds of Pa have been made, so a missing competing phase is likelier than usual.", "Where empty 5f levels set the gap, that in r²SCAN can be far narrower than a hybrid functional's, and we haven't tested it against measurement.", "With spin–orbit coupling a gap in r²SCAN is usually too narrow, so it needn't be nearer the real one than the gap without."], "values": {"r²SCAN_gap_without_the_coupling_eV": 3.6, "r²SCAN_gap_with_the_coupling_eV": 3.39, "valence_top_at": "near k = (0.38, 0, −0.42)", "conduction_bottom_at": "zone-boundary point k = (0.5, 0, 0)", "valence_spin_splitting_meV": 0, "valence_spin_splitting_coefficient_α_eV_Å": 0, "conduction_spin_splitting_meV": 0, "conduction_spin_splitting_coefficient_α_eV_Å": 0}, "structure": {"cell": {"a": 6.919, "b": 7.826, "c": 6.394, "beta": 108.93}, "sites": [["Rb", "2e", 0, 0.1185, 0.25], ["Rb", "2e", 0, 0.6265, 0.25], ["Rb", "2f", 0.5, 0.3886, 0.25], ["Pa", "2f", 0.5, 0.8867, 0.25], ["O", "4g", 0.2963, 0.3002, 0.572], ["O", "4g", 0.3288, 0.0861, 0.0044]], "relaxed_in": "r²SCAN", "starting_structure": "a guess, made by putting other elements into another crystal's structure, and relaxing or resizing it with learned potentials"}, "ground_state": {"method": "r²SCAN", "program": "dft", "energy_above_hull_meV_per_atom": 0, "magnetic_order": "none"}, "notes_on_the_results": {"notes": ["Without the coupling, neither edge is a threefold level that lies clear of the other bands, so no split-off energy is given."]}, "run_times": {"this_property": ["r²SCAN+SOC single point with band energies (16 atoms, 36 k-points, with a search for the band edges over many further k-points): 25 s on 16 vCPUs (Intel Xeon)."]}}